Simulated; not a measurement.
{"formula": "BeO", "space_group": "P6_3mc", "property": "the optical frequencies, with the atoms that move in each", "method": {"name": "lattice dynamics at Γ, starting from the crystal as relaxed in HSE06", "program": "our DFT code", "run_in": "HSE06", "as_run": ["Our DFT code calculated the vibrations at Γ by perturbation theory in HSE06, for the relaxed crystal."], "in_general": "The harmonic frequencies at the zone centre of the primitive cell are calculated in the ground state's own method and magnetic order, for a metal or an insulator. They leave out the longitudinal shift, anharmonicity and the rest of the zone, so they can't show that a crystal is stable. Against 15 or more crystals' measurements, r²SCAN's and HSE06's highest frequency was typically 2 or 3% off, more if soft. Our DFT code gives the force constants, or VASP the forces on displaced atoms, from which our own scripts take them. The scripts impose the crystal's symmetry and the acoustic sum rule, and find the modes."}, "notes": ["Our DFT code calculated the vibrations at Γ by perturbation theory in HSE06, for the relaxed crystal."], "values": {"lowest_optical_vibration_at_Γ_in_cm⁻¹": 340, "highest_vibration_at_Γ_without_the_longitudinal_shift_in_cm⁻¹": 898}, "structure": {"cell": {"a": 2.686, "c": 4.359}, "sites": [["Be", "2b", "1/3", "2/3", 0], ["O", "2b", "1/3", "2/3", 0.3779]], "relaxed_in": "HSE06", "starting_structure": "a measured one from the Crystallography Open Database"}, "notes_on_the_results": {"notes": ["Optical vibrations at Γ in cm⁻¹, each with the element that has the largest share of its kinetic energy: 340 (×2, 67% O), 700 (64% Be), 701 (×2, 67% Be), 728 (93% O), 742 (×2, 64% Be), 898 (93% Be). In a polar crystal these are the transverse frequencies.", "Each element's frequency in cm⁻¹, if one of its atoms moved in every primitive cell, all in step, with the other atoms held, as a root mean square over sites and directions: Be 651 and O 516. That leaves out the forces between an atom and its own copies, the nearest 2.7 Å away, so an atom that moved alone could be far faster. The root mean square of all the frequencies at Γ, with the three acoustic ones as zero, is 587 cm⁻¹."]}, "run_times": {"this_calculation": ["Our DFT code, HSE06 DFPT Γ-point phonons with their ground state (4 atoms, 486 k-points): 28 s on 16 vCPUs (Intel Xeon)."]}}